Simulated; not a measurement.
{"formula": "Fe3O4", "space_group": "Fd-3m", "property": "the electronic and static permittivities, Born charges and optical vibrations at Γ", "method": {"name": "the dielectric response, starting from the crystal as relaxed in HSE06", "program": "Our DFT code for the ground state", "in_general": "Perturbation theory gives the electronic permittivity and, except in most magnets, the Born charges. Where it can't take the ground state's functional, another stands in. Harmonic vibrations give the ions' part. Against measurements, r²SCAN's electronic permittivity was typically 5% off (HSE06's 2%), at worst 31% high or 66% low, and the top frequency 3%. Across 120 crystals, r²SCAN's static permittivity was typically 4% off below 20, and 21% above. Our DFT code gives the electrons' response and force constants. A repeat uses VASP. Our own scripts take slopes where runs give only forces or Berry phases, impose symmetry and sum rules, find the modes, and apply Gonze and Lee's formulas."}, "structure": {"origin_choice": 2, "cell": {"a": 8.414}, "sites": [["Fe", "8a", 0.125, 0.125, 0.125], ["Fe", "16d", 0.5, 0.5, 0.5], ["O", "32e", 0.2545, 0.2545, 0.2545]], "relaxed_in": "HSE06", "starting_structure": "a measured one from the Crystallography Open Database"}, "values": {"electronic_permittivity": null, "static_permittivity": null, "refractive_index": null, "birefringence": null, "lowest_optical_vibration_at_Γ_in_cm⁻¹": null, "highest_vibration_at_Γ_without_the_longitudinal_shift_in_cm⁻¹": null, "highest_vibration_at_Γ_with_the_longitudinal_shift_in_cm⁻¹": null}, "notes_on_the_results": {"notes": ["Permittivity: no result. Its electrons found their state only from a start with a U, so the response's own runs could settle in another."]}}